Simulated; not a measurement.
{"formula": "CaTe2", "space_group": "Pa-3", "property": "point defect", "of": {"defect": "Sb on Te's site"}, "method": {"name": "r²SCAN+rVV10 supercell at one k-point, searched from several starting structures in PBEsol, corrected for its size, and set against HSE06's band edges", "program": "VASP 6.6.1, with our DFT code for the band edges and the permittivity, and pydefect 0.10.1 for the correction", "known_error": "Twenty-four acceptors' levels were 0.26 eV from measured ones on average, and mostly too deep; formation energies were 0.5 eV off for Schottky and Frenkel pairs, nearly all in halides, and a like calculation of neutral oxygen vacancies was 0.8 eV off."}, "notes": ["Charges from +3 to −1 were calculated, in a supercell of 48 atoms whose images lie 13.0 Å apart. There, at one mean-value k-point, away from Γ, VASP relaxed 19 defect structures with PBEsol, and then, with r²SCAN+rVV10, the best at each charge that the defect held. A relaxation stops, often at its first step in the second functional, once it is predicted to gain under 4 meV more in the first or 8 meV in the second, and that gain is counted. One that runs out of steps may have up to 50 meV left. The size correction (after Kumagai and Oba) uses a static permittivity of 8.9.", "Each charge's spin was chosen at a k-point that splits degenerate levels, and in PBEsol unless another came close there, so a higher one may be the true one. Only the nearest neighbours are listed, so longer bonds may be left out.", "The remaining notes are on the crystal's structure and ground state.", "The gap in r²SCAN+rVV10 is typically 20 to 30% too narrow, by our tests.", "With spin–orbit coupling a gap in r²SCAN+rVV10 is usually too narrow, so it needn't be nearer the real one than the gap without."], "caution": "Some of these results are doubtful; see the notes after them.", "structure": {"cell": {"a": 7.522}, "sites": [["Ca", "4a", 0, 0, 0], ["Te", "8c", 0.3937, 0.3937, 0.3937]], "relaxed_in": "r²SCAN+rVV10", "starting_structure": "a guess, made by putting other elements into another crystal's structure, and relaxing or resizing it with learned potentials"}, "values": {"stable_charges": null, "transition_levels": null, "formation_energy_with_fermi_level_at_valence_band_top_eV": null, "formation_energy_with_fermi_level_in_mid_gap_eV": null}, "ground_state": {"method": "r²SCAN+rVV10", "program": "our DFT code", "energy_above_hull_meV_per_atom": 86, "magnetic_order": "none"}, "notes_on_the_results": {"notes": ["The band edges are HSE06's, by our DFT code, 2.6 eV apart. Aligned by the mean electrostatic potential, HSE06's valence-band top lies 0.31 eV below r²SCAN+rVV10's, and its conduction-band bottom 0.26 eV above r²SCAN+rVV10's, whose gap is 2.02 eV with the supercell's settings. These values leave out spin–orbit coupling, which narrows the ground state's gap by 0.12 eV. Unless it is said below, a deep level stays put while those edges move, so its depth changes by that edge's shift.", "The defect's levels aren't settled, since at a charge of +3 the whole cell rearranged. Started from the same rearrangement, the perfect supercell gains nothing that matters in PBEsol, so the rearrangement is the defect's own, and reaches too far for this cell.", "The study goes on without counting those runs of the defect, so none of the numbers below is settled. As the Fermi level rises through the gap, the defect's charge goes from +2 to +1, then 0, then −1. (+2/+1) lies 0.24 eV above the valence-band top and 2.35 eV below the conduction-band bottom. (+1/0) lies 0.79 eV above the valence-band top and 1.80 eV below the conduction-band bottom. (0/−1) lies 1.09 eV above the valence-band top and 1.50 eV below the conduction-band bottom. A missing state could only deepen the acceptor level.", "At a charge of −1, it has 2 Te at 2.81 to 3.08 Å and 3 Ca at 3.17 to 3.34 Å, where Te had 1 Te at 2.77 Å and 3 Ca at 3.17 Å, and lies 0.5 Å off the site, and one Te atom has moved 0.8 Å towards the defect's site. At a charge of 0, with one unpaired electron and 80% of the atoms' spin on one Sb and two Te, it has 2 Te at 2.78 to 3.07 Å and 2 Ca at 3.20 to 3.24 Å, where Te had 1 Te at 2.77 Å and 3 Ca at 3.17 Å (of which 1 Ca is now 3.60 Å away), and lies 0.6 Å off the site. At a charge of +1, it has 2 Te at 2.78 to 2.87 Å and 2 Ca at 3.08 to 3.29 Å, where Te had 1 Te at 2.77 Å and 3 Ca at 3.17 Å (of which 1 Ca is now 4.53 Å away), and lies 1.2 Å off the site. At a charge of +2, with one unpaired electron and 43% of the atoms' spin on one Sb, it has 3 Te at 2.86 to 3.38 Å and 2 Ca at 3.33 to 3.38 Å, where Te had 1 Te at 2.77 Å and 3 Ca at 3.17 Å (of which 1 Ca is now 3.82 Å away), and lies 1.0 Å off the site, and 2 Te atoms have moved 1.0 to 1.1 Å towards the defect's site.", "Formation energy, not settled: 1.90 eV with the Fermi level in mid-gap (1.07 eV at the valence-band top and 0.60 eV at the conduction-band bottom), under the conditions of growth that favour the defect most, with chemical potentials, counted from the elements at 0 K, of −0.32 eV for Sb and 0.00 eV for Te, in equilibrium with elemental Te and solid Sb₂Te₃ from the Materials Project. These energies put the crystal 86 meV per atom above its competing phases of other formulas, so it is taken as level with them, which narrows the chemical potentials' range or fixes them.", "At a charge of 0 the defect can capture an electron from the conduction-band bottom, which frees 1.50 eV. Its luminescence isn't settled, since its levels aren't, so these numbers are only for information. The atoms then move, by 6.4 amu^½ Å in mass-weighted distance, and give 0.41 eV to phonons, so the emission peaks at 1.09 eV. Of that relaxation, 0.14 eV is the correction for the cell's size, mostly for the ions' polarisation beyond it. The motion and its forces are only those within the cell. By the forces that set off that motion, the phonons' mean energy is 16 meV, and so the Huang–Rhys factor is 26. That makes the band 0.19 eV wide at half its height in the cold, and 0.35 eV at 300 K. The two states' parabolas cross 0.73 eV up, which is the classical barrier to capture without light. Any error in HSE06's gap passes into these energies.", "At a charge of +3 at least one starting structure didn't settle, or rearranged the whole cell, and is left out. The spin isn't settled, since with two unpaired electrons the charge of +1 lies only about 0.05 eV higher than with none. That near the valence-band top, and at so high a charge, (+2/+1) may not lie in the gap at all, given the error of the correction for the cell's size.", "These further numbers aren't settled. Another state at a charge of +3 isn't counted, since the whole cell rearranged. If it is counted, then by r²SCAN+rVV10's own states, at +3, +2, +1, 0 and −1, (+3/+2) lies 0.20 eV above the valence-band top.", "The remaining notes are on the crystal's structure and ground state.", "Another structure of this formula, one built by analogy with a form of BaTe₂, in space group I4/mcm, lies 40 meV per atom below the crystal."]}, "run_times": {"this_property": ["Our DFT code, r²SCAN single point, 2 runs (12 atoms): 3 s (3×3×3 k-mesh) and 4 s (5×5×5 k-mesh) on 4 vCPUs (AMD EPYC).", "Our DFT code, r²SCAN single point with band energies, 4 runs (12 atoms): from 5 s (3×3×3 k-mesh, bands at 17 k-points) to 7 s (54 k-points, bands at 4 k-points) on 4 vCPUs, summing to 25 s.", "Our DFT code, HSE06 single point with band energies (12 atoms, 3×3×3 k-mesh, bands at 3 k-points): 71 s on 16 vCPUs (Intel Xeon).", "Our DFT code, r²SCAN DFPT Γ-point phonons, permittivity and Born charges with their ground state (12 atoms, 32 k-points, further k-points of its own for the field's response): 58 s on 16 vCPUs (Intel Xeon).", "pydefect, finite-size charge corrections, 23 runs: 1 to 3 s each on 4 vCPUs (AMD EPYC), summing to 45 s.", "Its runs, timed or not, include those on the perfect crystal, and any on an element, but not those behind its hull of competing phases."]}}